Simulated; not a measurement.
{"formula": "ZrSiO4", "space_group": "I4_1/amd", "property": "a dopant's or impurity's charge states, levels and formation energy", "of": {"defect": "Rh on Zr's site"}, "series": ["Guests on Zr's site in ZrSiO4 (I4_1/amd)", "Rh on Zr's site in different crystals"], "results": {"r²SCAN": {"method": {"name": "r²SCAN supercell at one k-point, searched from several starting structures in PBEsol, corrected for its size, and set against HSE06's band edges, with the energies of the states that are stable or nearly so from a larger supercell of 252 atoms", "program": "VASP 6.6.1 for the supercells and the alignment of the band edges, and our DFT code for the host's permittivities, gap in HSE06 and competing phases, with our own scripts for the search, the relaxations and the size correction", "known_error": "As it's run here, against 33 measured levels of 4d and 5d metals on a site (21 in Si or Ge), this method was 0.18 eV off on average, or 14% of the gap (35% at worst), and mostly too high, where guessing mid-gap is 26% off. Any that it didn't find in the gap (5) count as at its edge. That passed our mark. The tests of the method as it's run here weren't blind: the calculation, and our rules for which values count, were refined after results on those cases had been seen, though nothing was fitted to them. Formation energies were checked only for 8 interstitial 3d metals in Si, and were 0.43 eV (16%) from measured ones on average, and mostly too low.", "formation_energies": "They are VASP's, all lowered by 0.06 eV, which is our DFT code's difference from it on single points at a charge of −1, each with its own elements. That is because VASP's PAW files here are lighter."}, "values": {"host_band_gap_in_HSE06_eV": 6.45, "stable_charges": [2, 1, 0, -1, -2, -3, -4], "transition_levels": [{"charges": "+2/+1", "above_valence_band_eV": 0.64, "below_conduction_band_eV": 5.81}, {"charges": "+1/0", "above_valence_band_eV": 1.11, "below_conduction_band_eV": 5.34}, {"charges": "0/-1", "above_valence_band_eV": 2.04, "below_conduction_band_eV": 4.41}, {"charges": "-1/-2", "above_valence_band_eV": 4.27, "below_conduction_band_eV": 2.18}, {"charges": "-2/-3", "above_valence_band_eV": 5.54, "below_conduction_band_eV": 0.91}, {"charges": "-3/-4", "above_valence_band_eV": 6.22, "below_conduction_band_eV": 0.23}], "formation_energy_with_fermi_level_at_valence_band_top_eV": {"+3": 1.95, "+2": 1.81, "+1": 2.45, "0": 3.56, "-1": 5.61, "-2": 9.88, "-3": 15.42, "-4": 21.64, "-5": 28.2}, "formation_energy_with_fermi_level_in_mid_gap_eV": 2.38, "growth_for_these_energies": {"favours_the_defect": "most", "chemical_potentials_from_elements_at_0_K_eV": {"Rh": -0.32, "Zr": -8.92}, "in_equilibrium_with": ["solid RhO₂ from the Materials Project", "solid SiO₂ from the Materials Project"]}, "unpaired_electrons": {"+2": 3, "+1": 2, "0": 1, "-1": 0, "-2": null, "-3": 2, "-4": 1}, "capture_of_a_carrier": {"charge_before": 0, "captures": "electron", "zero_phonon_line_eV": 4.41, "relaxation_energy_eV": 0.72, "mean_phonon_energy_meV": 94, "huang_rhys_factor": 7.6, "classical_barrier_to_nonradiative_capture_eV": 4.76, "emission_peak_if_radiative_eV": 3.69, "emission_width_at_300_K_eV": 0.63}, "further_charges_may_be_stable": true}, "bader_charges": {"method": "Bader's partition of r²SCAN's density in our DFT code, on VASP's structures and spins, in units of e. They are usually much smaller than formal charges.", "by_the_cell's_charge": {"+2": {"guest": 1.91, "atom_that_it_replaces": 2.77, "nearest_neighbours": [{"element": "O", "count": 6, "mean_charge": -1.29, "in_the_perfect_crystal": -1.52}]}, "+1": {"guest": 1.9, "atom_that_it_replaces": 2.77, "nearest_neighbours": [{"element": "O", "count": 6, "mean_charge": -1.3, "in_the_perfect_crystal": -1.52}]}, "0": {"guest": 1.75, "atom_that_it_replaces": 2.77, "nearest_neighbours": [{"element": "O", "count": 6, "mean_charge": -1.36, "in_the_perfect_crystal": -1.52}]}, "−1": {"guest": 1.51, "atom_that_it_replaces": 2.77, "nearest_neighbours": [{"element": "O", "count": 6, "mean_charge": -1.43, "in_the_perfect_crystal": -1.52}]}, "−2": {"guest": 1.31, "atom_that_it_replaces": 2.77, "nearest_neighbours": [{"element": "O", "count": 8, "mean_charge": -1.51, "in_the_perfect_crystal": -1.52}]}, "−3": {"guest": 0.78, "atom_that_it_replaces": 2.77, "nearest_neighbours": [{"element": "Si", "count": 1, "mean_charge": 3.29, "in_the_perfect_crystal": 3.32}, {"element": "O", "count": 6, "mean_charge": -1.51, "in_the_perfect_crystal": -1.52}]}, "−4": {"guest": 0.19, "atom_that_it_replaces": 2.77, "nearest_neighbours": [{"element": "Si", "count": 1, "mean_charge": 3.12, "in_the_perfect_crystal": 3.32}, {"element": "O", "count": 4, "mean_charge": -1.48, "in_the_perfect_crystal": -1.52}]}}}, "second_code": {"method": "Our DFT code repeated the stable states in r²SCAN as single points on VASP's structures and spins, with its own PAW files and its own energies of the elements. It then searched each for a lower electronic state, with the spin free and the atoms held. The structures, the band edges, any change in a larger supercell and any hydrogen-like estimate are taken from the first calculation, so those aren't checked.", "levels_above_valence_band": {"(+2/+1)": {"VASP_eV": 0.64, "dft_eV": 0.66, "difference_as_percent_of_the_gap": 0.2}, "(+1/0)": {"VASP_eV": 1.11, "dft_eV": 1.14, "difference_as_percent_of_the_gap": 0.3}, "(0/−1)": {"VASP_eV": 2.04, "dft_eV": 2.07, "difference_as_percent_of_the_gap": 0.5}, "(−1/−2)": {"VASP_eV": 4.27, "dft_eV": 4.23, "difference_as_percent_of_the_gap": -0.7}, "(−2/−3)": {"VASP_eV": 5.54, "dft_eV": 5.5, "difference_as_percent_of_the_gap": -0.7}, "(−3/−4)": {"VASP_eV": 6.22, "dft_eV": 6.29, "difference_as_percent_of_the_gap": 1.0}}, "formation_energy_from_the_elements_in_mid_gap": {"VASP_eV": 11.05, "dft_eV": 10.98, "difference_as_percent": -0.6}, "search_by_charge": {"+2": "It found no state more than 0.05 eV lower.", "+1": "It found no state more than 0.05 eV lower.", "0": "It found no state more than 0.05 eV lower.", "−1": "It found no state more than 0.05 eV lower.", "−2": "It found no state more than 0.05 eV lower.", "−3": "It found no state more than 0.05 eV lower.", "−4": "It found no state more than 0.05 eV lower."}}, "g0w0": {"method": "Our DFT code ran G₀W₀ from r²SCAN, without spin–orbit coupling, on the host's own cell, with a k-mesh of 3×3×3, and on the defect's closed shells, with the supercell's 96 sites and one k-point. A closed shell's quasiparticle gives the level with the atoms held, and our own code corrects that for the cell's size, taking its charge as a point. VASP's energy of the relaxation that follows is added where an electron leaves, and subtracted where one arrives. A level that takes several electrons at once is the mean of its steps. These levels weren't converged in the cell's size or checked against measurements, and a d or f level can depend strongly on the functional from which G₀W₀ starts.", "host's_gap_eV": 7.19, "levels": {"(0/−1)": {"r²SCAN's_level_as_percent_of_HSE06's_gap": 32, "G₀W₀'s_level_above_its_valence_band_eV": 2.18, "as_percent_of_its_gap": 30, "steps": [{"from_charge": -1, "to_charge": 0, "G₀W₀'s_level_with_the_atoms_held_eV": 1.54, "r²SCAN's_relaxation_energy_eV": 0.64}]}}}}, "HSE06": {"method": {"name": "HSE06 supercell at one k-point, with the atoms relaxed from where r²SCAN left them after a search in PBEsol, and also from where the other hybrid did, and corrected for its size, with r²SCAN's changes of energy in a larger supercell of 252 atoms", "program": "Our DFT code, after the semilocal runs in VASP 6.6.1, with our own scripts for the search, the relaxations and the size correction", "known_error": "As it's run here, against 33 measured levels of 4d and 5d metals on a site (21 in Si or Ge), this method was 0.12 eV off on average, or 10% of the gap (32% at worst), and mostly too high, where guessing mid-gap is 26% off. Any that it didn't find in the gap (6) count as at its edge. That passed our mark. The tests of the method as it's run here weren't blind: the calculation, and our rules for which values count, were refined after results on those cases had been seen, though nothing was fitted to them."}, "values": {"host_band_gap_eV": 6.46, "stable_charges": [3, 1, 0, -1, -2, -3], "transition_levels": [{"charges": "+3/+1", "above_valence_band_eV": 0.5, "below_conduction_band_eV": 5.96}, {"charges": "+1/0", "above_valence_band_eV": 0.56, "below_conduction_band_eV": 5.9}, {"charges": "0/-1", "above_valence_band_eV": 1.69, "below_conduction_band_eV": 4.77}, {"charges": "-1/-2", "above_valence_band_eV": 4.1, "below_conduction_band_eV": 2.36}, {"charges": "-2/-3", "above_valence_band_eV": 5.53, "below_conduction_band_eV": 0.93}], "capture_of_a_carrier": {"charge_before": 0, "captures": "electron", "zero_phonon_line_eV": 4.77, "relaxation_energy_eV": 0.87, "mean_phonon_energy_meV": 97, "huang_rhys_factor": 9.0, "classical_barrier_to_nonradiative_capture_eV": 4.37, "emission_peak_if_radiative_eV": 3.9, "emission_width_at_300_K_eV": 0.7}, "further_charges_may_be_stable": true}}, "DD-RSH-CAM": {"method": {"name": "DD-RSH-CAM supercell at one k-point, with the atoms relaxed from where r²SCAN left them after a search in PBEsol, and also from where the other hybrid did, and corrected for its size, with r²SCAN's changes of energy in a larger supercell of 252 atoms", "program": "Our DFT code, after the semilocal runs in VASP 6.6.1, with our own scripts for the search, the relaxations and the size correction", "known_error": "As it's run here, against 31 measured levels of 4d and 5d metals on a site (21 in Si or Ge), this method was 0.17 eV off on average, or 13% of the gap (32% at worst), and mostly too high, where guessing mid-gap is 25% off. Any that it didn't find in the gap (6) count as at its edge. That passed our mark. It gave no value for 2 more. The tests of the method as it's run here weren't blind: the calculation, and our rules for which values count, were refined after results on those cases had been seen, though nothing was fitted to them."}, "values": {"host_band_gap_eV": 8.0, "stable_charges": [3, 0, -1, -2, -3], "further_charges_may_be_stable": true, "transition_levels": [{"charges": "+3/0", "above_valence_band_eV": 1.42, "below_conduction_band_eV": 6.57}, {"charges": "0/-1", "above_valence_band_eV": 2.27, "below_conduction_band_eV": 5.72}, {"charges": "-1/-2", "above_valence_band_eV": 4.31, "below_conduction_band_eV": 3.69}, {"charges": "-2/-3", "above_valence_band_eV": 6.67, "below_conduction_band_eV": 1.33}], "capture_of_a_carrier": {"charge_before": 0, "captures": "electron", "zero_phonon_line_eV": 5.72, "relaxation_energy_eV": 0.87, "mean_phonon_energy_meV": 97, "huang_rhys_factor": 9.0, "classical_barrier_to_nonradiative_capture_eV": 6.77, "emission_peak_if_radiative_eV": 4.85, "emission_width_at_300_K_eV": 0.7}}}}, "formation_energy_from_the_elements_in_mid_gap": {"about": "The guest comes from its element at 0 K, and any atom that it replaces returns to its own, so no compound limits their chemical potentials. The Fermi level is in the middle of HSE06's gap, and each method has its own lowest charge there. The elements have r²SCAN's structures and magnetic orders in each method, but for weak moments and moves worth under 0.05 eV, and any change that r²SCAN found in a larger supercell is added in each. Unless it's noted otherwise, the r²SCAN and rev-vdW-DF2 values are VASP's, shifted by our DFT code's difference from it on single points in r²SCAN. The HSE06 value comes from the same code and supercells as its levels, with no dispersion forces. The rev-vdW-DF2 value comes from single points in VASP on r²SCAN's structures and spins, at each charge within 0.5 eV of the lowest in r²SCAN. HSE06's and rev-vdW-DF2's formation energies haven't been checked against measurements. HSE06's value rests on elemental Rh and Zr, and a hybrid is poorly suited to a metal with partly filled d bands.", "r²SCAN": {"program": "VASP, shifted towards our DFT code", "charge": -1, "energy_eV": 10.98}, "HSE06": {"program": "our DFT code", "charge": -1, "energy_eV": 10.45, "by_charge_with_fermi_level_at_valence_band_top_eV": {"+3": 10.42, "+1": 11.43, "0": 11.99, "−1": 13.68, "−2": 17.77, "−3": 23.31}}, "rev-vdW-DF2": {"program": "VASP, shifted towards our DFT code", "charge": -1, "energy_eV": 10.77}, "agreement": {"on_the_sign": "they agree", "spread_eV": 0.53, "spread_as_percent_of_the_mean_size": 5}}, "explaining_quantities": {"about": "These are for the first supercell, and the charges that came out stable, except those whose energy is only an estimate. Each functional relaxes from the last one's structure, and stops once it's predicted to gain under 8 meV more (16 in r²SCAN, after its first step), so distances may be a few hundredths of an Å off its own minimum, or still the last one's. One k-point can split bonds that should be equal, by as much as 6% for a soft centre in a narrow gap, and so a splitting of that size doesn't show a real distortion. A guest's move off its site may be false too. Orbitals are Kohn–Sham ones at the supercell's one k-point, which misses the band edges, and count from that functional's own valence-band top with no correction for the cell's charge, so they aren't transition levels. The nearest atoms needn't all be bonded.", "host_band_edges_on_r²SCAN's_structure_with_the_mean_potentials_aligned": {"r²SCAN": {"valence_band_top_eV": 0.0, "conduction_band_bottom_eV": 5.23}, "HSE06": {"valence_band_top_eV": -0.82, "conduction_band_bottom_eV": 5.63}}, "host_static_permittivity_in_r²SCAN_principal_values": [11.9, 12.6, 12.6], "r²SCAN": {"moments_and_shares": "within VASP's atomic spheres", "nearest_atoms_of_the_replaced_atom_Å": {"O": [2.13, 2.13, 2.13, 2.13, 2.28, 2.28, 2.28, 2.28]}, "by_charge": {"+2": {"nearest_atoms_Å": {"O": [2.0, 2.0, 2.01, 2.01, 2.08, 2.08, 2.64, 2.67]}, "guest_off_its_site_Å": 0.31, "largest_move_of_a_host_atom_Å": 0.14, "the_cell's_moment_μB": 3, "moment_on_the_guest_μB": 1.19, "highest_filled_orbital": {"eV": -0.01, "percent_on_the_guest": 1}, "lowest_empty_orbital": {"eV": 0.23, "percent_on_the_guest": 15}}, "+1": {"nearest_atoms_Å": {"O": [2.0, 2.0, 2.0, 2.0, 2.09, 2.09, 2.7, 2.73]}, "guest_off_its_site_Å": 0.34, "largest_move_of_a_host_atom_Å": 0.16, "the_cell's_moment_μB": 2, "moment_on_the_guest_μB": 1.12, "highest_filled_orbital": {"eV": 0.18, "percent_on_the_guest": 11}, "lowest_empty_orbital": {"eV": 0.44, "percent_on_the_guest": 50}}, "0": {"nearest_atoms_Å": {"O": [1.97, 1.97, 1.98, 1.99, 2.89], "Si": [2.64]}, "guest_off_its_site_Å": 0.47, "largest_move_of_a_host_atom_Å": 0.21, "the_cell's_moment_μB": 1, "moment_on_the_guest_μB": 0.66, "highest_filled_orbital": {"eV": 0.36, "percent_on_the_guest": 65}, "lowest_empty_orbital": {"eV": 0.98, "percent_on_the_guest": 65}}, "-1": {"nearest_atoms_Å": {"O": [2.01, 2.01, 2.05, 2.06, 2.22, 2.23, 2.88], "Si": [2.64]}, "guest_off_its_site_Å": 0.45, "largest_move_of_a_host_atom_Å": 0.22, "the_cell's_moment_μB": 0, "highest_filled_orbital": {"eV": 1.29, "percent_on_the_guest": 72}, "lowest_empty_orbital": {"eV": 3.35, "percent_on_the_guest": 70}}, "-2": {"is_settled": false, "nearest_atoms_Å": {"O": [2.21, 2.22, 2.22, 2.22, 2.32, 2.32, 2.61, 2.62]}, "guest_off_its_site_Å": 0.15, "largest_move_of_a_host_atom_Å": 0.21, "the_cell's_moment_μB": 3, "moment_on_the_guest_μB": 2.55, "highest_filled_orbital": {"eV": 2.57, "percent_on_the_guest": 86}, "lowest_empty_orbital": {"eV": 3.94, "percent_on_the_guest": 85}}, "-3": {"nearest_atoms_Å": {"O": [2.21, 2.21, 2.31, 2.31, 2.35, 2.35, 2.9], "Si": [2.54]}, "guest_off_its_site_Å": 0.44, "largest_move_of_a_host_atom_Å": 0.42, "the_cell's_moment_μB": 2, "moment_on_the_guest_μB": 1.78, "highest_filled_orbital": {"eV": 3.95, "percent_on_the_guest": 77}, "lowest_empty_orbital": {"eV": 5.24, "percent_on_the_guest": 1}}, "-4": {"nearest_atoms_Å": {"O": [2.29, 2.68, 2.87], "Si": [2.29], "Zr": [2.97]}, "guest_off_its_site_Å": 0.72, "largest_move_of_a_host_atom_Å": 1.31, "the_cell's_moment_μB": 1, "moment_on_the_guest_μB": 1.02, "highest_filled_orbital": {"eV": 3.76, "percent_on_the_guest": 75}, "lowest_empty_orbital": {"eV": 5.21, "percent_on_the_guest": 4}}}}, "HSE06": {"moments_and_shares": "Hirshfeld's and Voronoi's, in our DFT code", "nearest_atoms_of_the_replaced_atom_Å": {"O": [2.14, 2.14, 2.14, 2.14, 2.27, 2.27, 2.27, 2.27]}, "by_charge": {"+3": {"nearest_atoms_Å": {"O": [1.88, 1.89, 1.91, 1.97, 2.0, 2.15, 2.76], "Si": [2.64]}, "guest_off_its_site_Å": 0.5, "largest_move_of_a_host_atom_Å": 1.06, "the_cell's_moment_μB": 2, "moment_on_the_guest_μB": 1.07, "highest_filled_orbital": {"eV": 0.0, "percent_on_the_guest": 0}, "lowest_empty_orbital": {"eV": 1.0, "percent_on_the_guest": 52}}, "+1": {"nearest_atoms_Å": {"O": [1.97, 1.97, 1.97, 1.98, 2.08, 2.09, 2.71], "Si": [2.73]}, "guest_off_its_site_Å": 0.36, "largest_move_of_a_host_atom_Å": 0.18, "the_cell's_moment_μB": 2, "moment_on_the_guest_μB": 1.16, "highest_filled_orbital": {"eV": 0.22, "percent_on_the_guest": 2}, "lowest_empty_orbital": {"eV": 1.27, "percent_on_the_guest": 47}}, "0": {"nearest_atoms_Å": {"O": [1.93, 1.94, 1.96, 1.96, 2.2, 2.2, 2.9], "Si": [2.64]}, "guest_off_its_site_Å": 0.48, "largest_move_of_a_host_atom_Å": 0.21, "the_cell's_moment_μB": 1, "moment_on_the_guest_μB": 0.68, "highest_filled_orbital": {"eV": 0.15, "percent_on_the_guest": 2}, "lowest_empty_orbital": {"eV": 2.22, "percent_on_the_guest": 60}}, "-1": {"nearest_atoms_Å": {"O": [1.97, 1.98, 2.04, 2.04, 2.24, 2.24, 2.9], "Si": [2.62]}, "guest_off_its_site_Å": 0.47, "largest_move_of_a_host_atom_Å": 0.22, "the_cell's_moment_μB": 0, "highest_filled_orbital": {"eV": 1.03, "percent_on_the_guest": 55}, "lowest_empty_orbital": {"eV": 4.92, "percent_on_the_guest": 62}}, "-2": {"nearest_atoms_Å": {"O": [2.21, 2.22, 2.23, 2.23, 2.3, 2.3, 2.62, 2.64]}, "guest_off_its_site_Å": 0.17, "largest_move_of_a_host_atom_Å": 0.22, "the_cell's_moment_μB": 3, "moment_on_the_guest_μB": 2.46, "highest_filled_orbital": {"eV": 2.28, "percent_on_the_guest": 59}, "lowest_empty_orbital": {"eV": 5.48, "percent_on_the_guest": 78}}, "-3": {"nearest_atoms_Å": {"O": [2.22, 2.22, 2.32, 2.32, 2.34, 2.36, 2.89], "Si": [2.6]}, "guest_off_its_site_Å": 0.41, "largest_move_of_a_host_atom_Å": 0.39, "the_cell's_moment_μB": 2, "moment_on_the_guest_μB": 1.73, "highest_filled_orbital": {"eV": 4.0, "percent_on_the_guest": 70}, "lowest_empty_orbital": {"eV": 6.45, "percent_on_the_guest": 0}}}}, "DD-RSH-CAM": {"moments_and_shares": "Hirshfeld's and Voronoi's, in our DFT code", "nearest_atoms_of_the_replaced_atom_Å": {"O": [2.14, 2.14, 2.14, 2.14, 2.27, 2.27, 2.27, 2.27]}, "by_charge": {"+3": {"nearest_atoms_Å": {"O": [1.85, 1.87, 1.88, 1.95, 2.0, 2.15, 2.77], "Si": [2.63]}, "guest_off_its_site_Å": 0.52, "largest_move_of_a_host_atom_Å": 1.11, "the_cell's_moment_μB": 2, "moment_on_the_guest_μB": 1.18, "highest_filled_orbital": {"eV": 0.03, "percent_on_the_guest": 0}, "lowest_empty_orbital": {"eV": 2.65, "percent_on_the_guest": 55}}, "0": {"nearest_atoms_Å": {"O": [1.92, 1.92, 1.96, 1.96, 2.24, 2.24, 2.92], "Si": [2.62]}, "guest_off_its_site_Å": 0.51, "largest_move_of_a_host_atom_Å": 0.21, "the_cell's_moment_μB": 1, "moment_on_the_guest_μB": 0.78, "highest_filled_orbital": {"eV": 0.2, "percent_on_the_guest": 0}, "lowest_empty_orbital": {"eV": 3.81, "percent_on_the_guest": 66}}, "-1": {"nearest_atoms_Å": {"O": [1.96, 1.96, 2.05, 2.05, 2.27, 2.28, 2.9], "Si": [2.61]}, "guest_off_its_site_Å": 0.48, "largest_move_of_a_host_atom_Å": 0.22, "the_cell's_moment_μB": 0, "highest_filled_orbital": {"eV": 0.63, "percent_on_the_guest": 45}, "lowest_empty_orbital": {"eV": 6.63, "percent_on_the_guest": 63}}, "-2": {"nearest_atoms_Å": {"O": [2.16, 2.26, 2.26, 2.32, 2.35, 2.35, 2.43, 2.7]}, "guest_off_its_site_Å": 0.16, "largest_move_of_a_host_atom_Å": 0.28, "the_cell's_moment_μB": 3, "moment_on_the_guest_μB": 2.56, "highest_filled_orbital": {"eV": 1.84, "percent_on_the_guest": 71}, "lowest_empty_orbital": {"eV": 7.68, "percent_on_the_guest": 73}}, "-3": {"nearest_atoms_Å": {"O": [2.25, 2.26, 2.32, 2.34, 2.35, 2.38, 2.85], "Si": [2.7]}, "guest_off_its_site_Å": 0.35, "largest_move_of_a_host_atom_Å": 0.35, "the_cell's_moment_μB": 2, "moment_on_the_guest_μB": 1.77, "highest_filled_orbital": {"eV": 4.3, "percent_on_the_guest": 81}, "lowest_empty_orbital": {"eV": 7.94, "percent_on_the_guest": 0}}}}}, "structure": {"host": {"relaxed_in": "r²SCAN", "relaxed_by": "our DFT code", "origin_choice": 2, "cell": {"a": 6.623, "c": 5.988}, "sites": [["Zr", "4a", 0, 0.75, 0.125], ["Si", "4b", 0, 0.25, 0.375], ["O", "16h", 0, 0.066, 0.1958]], "starting_structure": "a measured one from the Crystallography Open Database"}, "defect_in_r²SCAN": {"supercell_vectors_Å": [[6.623, -6.623, 5.988], [6.623, 6.623, 5.988], [-6.623, -6.623, 5.988]], "the_16_nearest_atoms_from_the_guest_by_charge_Å": {"+2": [["O", 1.19, 0.0, 1.61], ["O", -1.19, 0.0, 1.61], ["O", 0.0, -2.01, 0.1], ["O", 0.0, 2.01, 0.09], ["O", 1.95, 0.0, -0.71], ["O", -1.95, 0.0, -0.71], ["O", 0.0, -1.25, -2.32], ["O", 0.0, 1.28, -2.34], ["Si", 0.0, 0.0, 2.76], ["Si", 0.0, 0.0, -3.33], ["Si", 0.0, -3.26, 1.2], ["Si", 0.0, 3.26, 1.2], ["Zr", 3.38, 0.0, 1.2], ["Zr", -3.38, 0.0, 1.2], ["Si", 3.21, 0.0, -1.8], ["Si", -3.21, 0.0, -1.8]], "+1": [["O", 0.0, -2.0, 0.08], ["O", 1.19, 0.01, 1.61], ["O", -1.19, 0.01, 1.61], ["O", 0.0, 2.0, 0.08], ["O", 1.96, 0.01, -0.73], ["O", -1.96, 0.01, -0.73], ["O", 0.0, -1.28, -2.38], ["O", 0.0, 1.31, -2.4], ["Si", 0.0, 0.01, 2.74], ["Si", 0.0, 0.01, -3.33], ["Si", 0.0, -3.26, 1.16], ["Si", 0.0, 3.27, 1.16], ["Zr", 3.37, 0.01, 1.16], ["Zr", -3.38, 0.01, 1.16], ["Si", 3.2, 0.01, -1.83], ["Si", -3.2, 0.01, -1.83]], "0": [["O", 1.22, 0.0, 1.54], ["O", -1.23, 0.0, 1.54], ["O", 0.0, -1.98, -0.01], ["O", 0.0, 1.99, -0.01], ["O", 2.01, 0.0, -0.86], ["O", -2.01, 0.0, -0.86], ["Si", 0.0, 0.0, 2.64], ["O", 0.0, -1.33, -2.57], ["O", 0.0, 1.33, -2.57], ["Si", 0.0, -3.26, 1.05], ["Si", 0.0, 3.27, 1.05], ["Si", 0.0, 0.0, -3.45], ["Zr", 3.35, 0.0, 1.01], ["Zr", -3.36, 0.0, 1.01], ["Si", 3.22, 0.0, -1.95], ["Si", -3.23, 0.0, -1.95]], "-1": [["O", 1.24, 0.0, 1.58], ["O", -1.25, 0.0, 1.57], ["O", 0.0, -2.05, -0.01], ["O", 0.0, 2.06, -0.01], ["O", 2.05, 0.0, -0.84], ["O", -2.06, 0.0, -0.84], ["Si", 0.0, 0.0, 2.64], ["O", 0.0, -1.33, -2.56], ["O", 0.0, 1.33, -2.56], ["Si", 0.0, 0.0, -3.43], ["Si", 0.0, -3.28, 1.05], ["Si", 0.0, 3.28, 1.06], ["Zr", 3.32, 0.0, 1.02], ["Zr", -3.33, 0.0, 1.02], ["Si", 3.24, 0.0, -1.93], ["Si", -3.25, 0.0, -1.93]], "-2, not settled": [["O", 0.0, -2.2, 0.22], ["O", 0.0, 2.21, 0.22], ["O", 2.15, 0.0, -0.53], ["O", -2.15, 0.0, -0.53], ["O", 1.28, 0.0, 1.93], ["O", -1.28, 0.0, 1.93], ["O", 0.0, -1.31, -2.26], ["O", 0.0, 1.32, -2.26], ["Si", 0.0, 0.0, 2.89], ["Si", 0.0, 0.0, -3.16], ["Zr", 3.28, 0.0, 1.33], ["Zr", -3.28, 0.0, 1.33], ["Si", 0.0, -3.34, 1.34], ["Si", 0.0, 3.34, 1.34], ["Zr", 0.0, -3.26, -1.64], ["Zr", 0.0, 3.26, -1.64]], "-3": [["O", 2.2, 0.02, 0.06], ["O", -2.21, 0.03, 0.06], ["O", 0.0, -2.16, 0.82], ["O", 0.0, -1.41, -1.83], ["O", 0.0, 2.21, 0.81], ["O", 0.0, 1.49, -1.82], ["Si", 0.0, 0.05, -2.54], ["O", -1.33, 0.03, 2.57], ["O", 1.33, 0.03, 2.57], ["Zr", 0.0, -3.26, -1.03], ["Si", 0.0, 0.03, 3.44], ["Zr", 0.0, 3.33, -1.02], ["Si", 3.35, 0.03, -1.05], ["Si", -3.35, 0.03, -1.05], ["Zr", 3.23, 0.03, 1.91], ["Zr", -3.23, 0.03, 1.91]], "-4": [["O", 0.0, -1.91, 1.06], ["O", -2.16, 0.21, 0.25], ["O", 2.17, 0.21, 0.25], ["Si", 0.0, 0.16, -2.29], ["O", 0.0, 1.68, -1.56], ["O", 0.0, 2.48, 1.02], ["O", 0.0, -1.53, -2.42], ["Zr", 0.0, -2.86, -0.82], ["O", -1.32, 0.28, 2.76], ["O", 1.32, 0.28, 2.76], ["Si", -3.33, 0.27, -0.84], ["Si", 3.33, 0.27, -0.84], ["Zr", 0.0, 3.52, -0.82], ["Si", 0.0, 0.3, 3.65], ["O", -1.24, 0.37, -3.44], ["O", 1.24, 0.37, -3.44]]}}}, "notes": {"on all the methods": ["Charges from +3 to −5 were calculated, in a supercell of 96 atoms whose images lie 11.1 Å apart. There, at one mean-value k-point, away from Γ, VASP relaxed 148 defect structures with PBEsol, and then, with r²SCAN, the best at each charge that the defect held. A relaxation stops, often at its first step in the second functional, once it is predicted to gain under 4 meV more in the first or 8 meV in the second (16 after its first step), and that gain is counted. One that runs out of steps may have up to 50 meV left. The size correction (after Kumagai and Oba) uses a static permittivity of 11.9 to 12.6 by axis. Of the structures in PBEsol, 92 began from random distortions, at charges of +3, +2, +1, 0, −1, −2, −3, −4 and −5, and eleven of these came to no usable end. Where PBEsol left other forms near the best there, the lowest few were relaxed in r²SCAN too. Last, seven in PBEsol began from the best structure of a nearby charge. That stage found no clearly lower state that is counted. Since the first supercell's size can decide between close structures, four more of them, at charges of +1, −2 and −5, were relaxed in r²SCAN in a larger one too. No clearly lower state came of that. Afterwards the best structure was relaxed again in r²SCAN with another net moment: 2 μB at +3 and 2 μB at −3. Such starting structures were picked by the spins that a hybrid or a second code had found in a first pass, by close d orbitals, or by the next charge's new spin. That gave a lower state, in the first supercell by 0.28 eV at −3 (from 0 to 2 μB).", "Only the nearest neighbours are listed, so longer bonds may be left out.", "Every value leaves out spin–orbit coupling, which in r²SCAN hardly changes the host's gap.", "The host was relaxed with its symmetry kept. On a coarser k-mesh that both codes took, VASP's gap with the supercell's PAW files differs from our DFT code's in HSE06 by +0.007 eV (+0.1%), and in DD-RSH-CAM by +0.024 eV (+0.3%).", "DD-RSH-CAM's share of exact exchange comes from the electronic permittivity in r²SCAN, and wasn't made self-consistent. Fitted to the screening in the random-phase approximation on r²SCAN's bands, its inverse range is 1.47 Å⁻¹.", "The search can still miss a lower structure. In 91 settled defects of a random sample, twelve further random starting structures at each charge that they held lowered the least energy at some Fermi level by over 0.1 eV in 11, in r²SCAN's first supercell. The median of those falls was 0.4 eV (17% of the gap), and the largest 1.9 eV. Counting unstable charges too, 27 of 424 states fell by over 0.1 eV. This record's values include no such further random structures.", "To scale any error here, 0.1 eV is 1.6% of this crystal's gap in HSE06. The tests and other runs of ours that the methods' notes cite mostly used earlier builds of the programs."], "on r²SCAN": ["At a charge of +3, HSE06's search found another spin lower, by up to 0.24 eV. That may not have been run or counted in r²SCAN, so its energy there may be too high, and a level wrong or missing.", "Aligned by the mean electrostatic potential, HSE06's valence-band top lies 0.82 eV below r²SCAN's, and its conduction-band bottom 0.40 eV above r²SCAN's, whose gap is 5.23 eV with the supercell's settings. Unless it is said below, a deep level stays put while those edges move, so its depth changes by that edge's shift.", "With r²SCAN, VASP also relaxed the states that are stable or nearly so in a larger supercell, of 252 atoms whose images lie 14.5 Å apart, and corrected them likewise. That changed their energies by −0.07 eV at +3, 0.00 eV at +2, −0.02 eV at +1, −0.01 eV at 0, −0.01 eV at −1, +0.05 eV at −2, +0.04 eV at −3, +0.11 eV at −4 and +0.19 eV at −5. The results include those changes, while the structures and the relaxation that follows a capture are the first cell's. Any other charge takes the change of the nearest one that was repeated. Counting from the valence-band top, the first cell alone gave (+2/+1) at 0.66 eV; (+1/0) at 1.11 eV; (0/−1) at 2.04 eV; (−1/−2) at 4.21 eV; (−2/−3) at 5.56 eV; (−3/−4) at 6.15 eV.", "At a charge of −1, it has 6 O at 2.01 to 2.23 Å, where Zr had 8 O at 2.14 to 2.27 Å (of which 2 O are now 2.88 Å away), and lies 0.4 Å off the site. At a charge of −2, with three unpaired electrons and 84% of the atoms' spin on one Rh, it has 8 O at 2.21 to 2.62 Å, where Zr had 8 O at 2.14 to 2.27 Å. At a charge of +1, with two unpaired electrons and 57% of the atoms' spin on one Rh, it has 6 O at 2.00 to 2.09 Å, where Zr had 8 O at 2.14 to 2.27 Å (of which 2 O are now 2.70 to 2.73 Å away), and lies 0.3 Å off the site. At a charge of −3, with two unpaired electrons and 88% of the atoms' spin on one Rh, it has 6 O at 2.21 to 2.35 Å and 1 Si at 2.54 Å, where Zr had 8 O at 2.14 to 2.27 Å (of which 2 O are now 2.90 Å away), and lies 0.4 Å off the site.", "At a charge of −5 it or the atoms near it can rearrange, but the best such structure that was found misses being stable by 0.11 eV where it comes nearest: it has 3 O at 2.11 to 2.31 Å, 1 Si at 2.24 Å and 1 Zr at 2.52 Å, where Zr had 8 O at 2.14 to 2.27 Å (of which 5 O are now 2.75 to 3.13 Å away), and lies 0.8 Å off the site, and one O atom has moved 1.3 Å away from the defect's site.", "At a charge of 0 the defect can capture an electron from the conduction-band bottom, which frees 4.41 eV. The atoms then move, by 1.0 amu^½ Å in mass-weighted distance, and give 0.72 eV to phonons, so the emission peaks at 3.69 eV. Of that relaxation, 0.35 eV is the correction for the cell's size, mostly for the ions' polarisation beyond it. The motion and its forces are only those within the cell. By the forces that set off that motion, the phonons' mean energy is 94 meV, and so the Huang–Rhys factor is 7.6. That makes the band 0.61 eV wide at half its height in the cold, and 0.63 eV at 300 K. The two states' parabolas cross 4.8 eV up, which is the classical barrier to capture without light. Any error in HSE06's gap passes into these energies. Stiff modes rule the phonons' mean energy, so the Huang–Rhys factor is a lower bound. This isn't the light of a transition within Rh's own d or f shells, which wasn't calculated. The electron is taken from its band's edge, though by this method it first traps itself in this crystal, by 0.57 eV, which would lower the zero-phonon line by as much. In our tests of an earlier version of this method in GaN, emission peaks were 0.15 to 0.9 eV too low, or 4 to 26% of its gap.", "Where Rh has a partly filled d or f shell, its levels are less sure, since r²SCAN misplaces such a shell. The spin isn't settled, since in the first supercell, with one unpaired electron the charge of −2 lies only about 0.03 eV higher than with three. That near the conduction-band bottom, and at so high a charge, (−3/−4) may not lie in the gap at all, given the error of the correction for the cell's size.", "O₂ is taken as no richer than at 1000 K and 1 bar, and all else is at 0 K. With the Fermi level less than 1.51 eV below the conduction-band bottom its energy is below zero, so it would form until it had pushed the Fermi level back.", "At a charge of +3, where it isn't stable, the last carriers may be the band's own, which only so small a cell holds near the defect. The size correction reaches 3.4 eV in the first supercell, so the energy at a charge of −3, −4 and −5 is less sure. The level (+2/+1) lies inside r²SCAN's own valence band, and would leave the gap if it moved with that edge to HSE06's. The level (−3/−4) lies inside r²SCAN's own conduction band, and would leave the gap if it moved with that edge to HSE06's. By this method, the last electron at a charge of −4 is bound hardly more deeply, if at all, than one that traps itself in the perfect crystal, which gains 0.57 eV with its self-interaction avoided. So it may belong or pass to the host, and that charge may not be stable. Its structure at a charge of +2 and −4 isn't described here, and may differ by bonds that are broken or made. HSE06 often makes so wide a gap too narrow, by a few tenths of an eV or, in the widest, by over 2 eV, so levels may lie further from one edge or both than is given, and one just inside the true gap may be missed. The edges' error also passes into the formation energies of charged states, and of those with a shallow or localised carrier.", "The chemical potentials rest on energies at 0 K in r²SCAN, by our DFT code, of the elements, the host and any competing phases, each relaxed within its symmetry and searched for lower magnetic states in small cells. Those phases were picked from lists of known and predicted crystals by earlier calculations and learned potentials' estimates, so one may have been missed. Unmeasured cells that seem to be only the host with a little of the guest weren't counted.", "The formation energy depends only on the difference between the two chemical potentials, and other pairs may give the same."], "on HSE06": ["Our DFT code then relaxed the perfect cell and 13 of the defect's structures in HSE06, on the same lattice. The perfect cell's atoms moved by up to 0.01 Å, which gained 0.01 eV, and the defect's structures were given the same moves beforehand. The valence-band top and the gap of 6.46 eV are HSE06's by our DFT code for the crystal's own cell, whose atoms were relaxed likewise, but on a k-mesh and with its symmetry kept. That widened the gap by 0.01 eV.", "At each structure's end our DFT code searched for a lower electronic state, with the net spin free. The atoms were held in that search, so it can miss a state that is lower only once they have moved. At a charge of +3 the state that counts is that search's, with two unpaired electrons, and lies 0.24 eV below the state with no net spin from which the search began, which is part of its gain on relaxing.", "At a charge of +2 the defect was also relaxed from the structure and spin that it has in DD-RSH-CAM, which gave no clearly lower state that it holds tightly.", "With r²SCAN, VASP also relaxed the states that are stable or nearly so in a larger supercell, of 252 atoms whose images lie 14.5 Å apart, and corrected them likewise. That changed their energies by −0.07 eV at +3, 0.00 eV at +2, −0.02 eV at +1, −0.01 eV at 0, −0.01 eV at −1, +0.05 eV at −2, +0.04 eV at −3, +0.11 eV at −4 and +0.19 eV at −5. HSE06 wasn't run in that cell, and its energies at those charges are given the same changes. Any other charge takes the change of the nearest one that was repeated.", "As the Fermi level rises through the gap, the defect's charge goes from +3 to +1, then 0, then −1, then −2, then −3. (+3/+1) lies 0.50 eV above the valence-band top and 5.96 eV below the conduction-band bottom. It takes more than one electron at once (negative U), and there the charge +2 lies 0.14 eV higher. (+1/0) lies 0.56 eV above the valence-band top and 5.90 eV below the conduction-band bottom. (0/−1) lies 1.69 eV above the valence-band top and 4.77 eV below the conduction-band bottom. (−1/−2) lies 4.10 eV above the valence-band top and 2.36 eV below the conduction-band bottom. (−2/−3) lies 5.53 eV above the valence-band top and 0.93 eV below the conduction-band bottom.", "Counting from the valence-band top, the study from r²SCAN's energies, in HSE06's gap of 6.45 eV on r²SCAN's structure, has (+2/+1) at 0.64 eV; (+1/0) at 1.11 eV; (0/−1) at 2.04 eV; (−1/−2) at 4.27 eV; (−2/−3) at 5.54 eV; (−3/−4) at 6.22 eV.", "At a charge of −1, it has 6 O at 1.97 to 2.24 Å, where Zr had 8 O at 2.14 to 2.27 Å (of which 2 O are now 2.91 Å away), and lies 0.5 Å off the site. At a charge of 0, with one unpaired electron and 68% of the atoms' spin on one Rh, it has 6 O at 1.93 to 2.20 Å, where Zr had 8 O at 2.14 to 2.27 Å (of which 2 O are now 2.90 Å away), and lies 0.5 Å off the site. At a charge of −2, with three unpaired electrons and 82% of the atoms' spin on one Rh, it has 8 O at 2.21 to 2.64 Å, where Zr had 8 O at 2.14 to 2.27 Å. At a charge of +1, with two unpaired electrons and 58% of the atoms' spin on one Rh, it has 6 O at 1.97 to 2.09 Å, where Zr had 8 O at 2.14 to 2.27 Å (of which 2 O are now 2.71 to 2.77 Å away), and lies 0.4 Å off the site. At a charge of −3, with two unpaired electrons and 86% of the atoms' spin on one Rh, it has 6 O at 2.22 to 2.36 Å and 1 Si at 2.60 Å, where Zr had 8 O at 2.14 to 2.27 Å (of which 2 O are now 2.89 Å away), and lies 0.4 Å off the site.", "At a charge of −5 it can rearrange, but the best such structure that was found misses being stable by 0.19 eV where it comes nearest: it has 3 O at 2.10 to 2.32 Å, 1 Si at 2.24 Å and 1 Zr at 2.49 Å, where Zr had 8 O at 2.14 to 2.27 Å (of which 5 O are now 2.73 to 3.15 Å away), and lies 0.8 Å off the site, and one O atom has moved 1.3 Å away from the defect's site.", "The defect's own relaxation in HSE06 gained 0.41 eV at +3, 0.08 eV at +2, 0.05 eV at +1, 0.04 eV at 0, 0.02 eV at −1, 0.01 eV at −2, 0.05 eV at −3, 0.02 eV at −4 and 0.03 eV at −5.", "At a charge of 0 the defect can capture an electron from the conduction-band bottom, which frees 4.77 eV. The atoms then move, by 1.1 amu^½ Å in mass-weighted distance, and give 0.87 eV to phonons, so the emission peaks at 3.90 eV. Of that relaxation, 0.36 eV is the correction for the cell's size, mostly for the ions' polarisation beyond it. The motion and its forces are only those within the cell. By the forces that set off that motion, the phonons' mean energy is 97 meV, and so the Huang–Rhys factor is 9.0. That makes the band 0.68 eV wide at half its height in the cold, and 0.70 eV at 300 K. The two states' parabolas cross 4.4 eV up, which is the classical barrier to capture without light. Any error in HSE06's gap passes into these energies. Stiff modes rule the phonons' mean energy, so the Huang–Rhys factor is a lower bound. This isn't the light of a transition within Rh's own d or f shells, which wasn't calculated. This hybrid's light, as it's calculated here, wasn't checked against measurement.", "Where Rh has a partly filled d or f shell, its levels are less sure, since its starting structures and spins come from semilocal functionals, and a hybrid too can misplace such a shell.", "In the study in r²SCAN, the last hole at a charge of +3 is bound hardly more deeply, if at all, than one that traps itself in the perfect crystal, which gains 0.32 eV with its self-interaction avoided. So it may belong or pass to the host, and that charge may not be stable. HSE06 often makes so wide a gap too narrow, by a few tenths of an eV or, in the widest, by over 2 eV, so levels may lie further from one edge or both than is given, and one just inside the true gap may be missed.", "The search didn't go past a charge of +3, at which two O are bonded to each other. Such a state can often take a further hole, so a higher charge may be stable.", "At a charge of +3, some of the holes are in a bond between the host's own O atoms. In HSE06 the lowest such bond that we found in the perfect crystal, calculated likewise, has its own level (+2/0) 0.01 eV below the valence-band top. To move two of the defect's holes into one far away would cost 1.02 eV at +3."], "on DD-RSH-CAM": ["Our DFT code then relaxed the perfect cell and 13 of the defect's structures in DD-RSH-CAM, on the same lattice. The perfect cell's atoms moved by up to 0.01 Å, which gained 0.12 eV, and the defect's structures were given the same moves beforehand. The valence-band top and the gap of 8.00 eV are DD-RSH-CAM's by our DFT code for the crystal's own cell, whose atoms were relaxed likewise, but on a k-mesh and with its symmetry kept. That narrowed the gap by 0.01 eV. DD-RSH-CAM's share of exact exchange falls from 100% at short range to 26% at long range, which is the inverse of the crystal's electronic permittivity, and is half way between at 0.3 Å. Where a band edge is made of d levels whose shell isn't full, DD-RSH-CAM's gap can be far too wide: by 1 to 3 eV in the monoxides from MnO to NiO (Liu et al., 2020, J. Phys.: Condens. Matter 32, 015502). In our tests it is 0.7 eV too wide in TiO₂, whose shell is empty, and in LiCoO₂, whose cobalt has no moment, it is 6.5 eV where HSE06 gives 4.2.", "At each structure's end our DFT code searched for a lower electronic state, with the net spin free. The atoms were held in that search, so it can miss a state that is lower only once they have moved. At a charge of +3 the state that counts is that search's, with two unpaired electrons, and lies 0.51 eV below the state with no net spin from which the search began, which is part of its gain on relaxing.", "At a charge of +2 the defect was also relaxed from the structure and spin that it has in HSE06, which gave no clearly lower state that it holds tightly.", "With r²SCAN, VASP also relaxed the states that are stable or nearly so in a larger supercell, of 252 atoms whose images lie 14.5 Å apart, and corrected them likewise. That changed their energies by −0.07 eV at +3, 0.00 eV at +2, −0.02 eV at +1, −0.01 eV at 0, −0.01 eV at −1, +0.05 eV at −2, +0.04 eV at −3, +0.11 eV at −4 and +0.19 eV at −5. DD-RSH-CAM wasn't run in that cell, and its energies at those charges are given the same changes. Any other charge takes the change of the nearest one that was repeated.", "As the Fermi level rises through the gap, the defect's charge goes from +3 to 0, then −1, then −2, then −3. (+3/0) lies 1.42 eV above the valence-band top and 6.57 eV below the conduction-band bottom. It takes more than one electron at once (negative U), and there the charge +2 lies 0.06 eV higher and +1 lies 0.44 eV higher. (0/−1) lies 2.27 eV above the valence-band top and 5.72 eV below the conduction-band bottom. (−1/−2) lies 4.31 eV above the valence-band top and 3.69 eV below the conduction-band bottom. (−2/−3) lies 6.67 eV above the valence-band top and 1.33 eV below the conduction-band bottom.", "Counting from the valence-band top, the study from r²SCAN's energies, in HSE06's gap of 6.4 eV, has (+2/+1) at 0.64 eV; (+1/0) at 1.11 eV; (0/−1) at 2.04 eV; (−1/−2) at 4.27 eV; (−2/−3) at 5.54 eV; (−3/−4) at 6.22 eV. That puts (+2/+1) 5.80 eV, (+1/0) 5.34 eV, (0/−1) 4.41 eV, (−1/−2) 2.18 eV, (−2/−3) 0.91 eV and (−3/−4) 0.23 eV below HSE06's conduction-band bottom.", "At a charge of −1, it has 6 O at 1.96 to 2.28 Å, where Zr had 8 O at 2.15 to 2.26 Å (of which 2 O are now 2.91 Å away), and lies 0.5 Å off the site. At a charge of 0, with one unpaired electron and 77% of the atoms' spin on one Rh, it has 6 O at 1.92 to 2.24 Å, where Zr had 8 O at 2.15 to 2.26 Å (of which 2 O are now 2.92 Å away), and lies 0.5 Å off the site. At a charge of −2, with three unpaired electrons and 85% of the atoms' spin on one Rh, it has 7 O at 2.16 to 2.43 Å, where Zr had 8 O at 2.15 to 2.26 Å (of which 1 O is now 2.70 Å away). At a charge of −3, with two unpaired electrons and 88% of the atoms' spin on one Rh, it has 6 O at 2.25 to 2.38 Å and 1 Si at 2.70 Å, where Zr had 8 O at 2.15 to 2.26 Å (of which 2 O are now 2.85 Å away), and lies 0.3 Å off the site. At a charge of +3, with two unpaired electrons and 58% of the atoms' spin on one Rh, it has 6 O at 1.85 to 2.15 Å, where Zr had 8 O at 2.15 to 2.26 Å (of which 2 O are now 2.77 to 3.03 Å away), and lies 0.5 Å off the site, and one O atom has moved 1.1 Å off its site, and two O have formed a bond of 1.42 Å.", "At a charge of −5 it can rearrange, but the best such structure that was found misses being stable by 0.30 eV where it comes nearest: it has 3 O at 2.12 to 2.36 Å, 1 Si at 2.26 Å and 1 Zr at 2.50 Å, where Zr had 8 O at 2.15 to 2.26 Å (of which 5 O are now 2.68 to 3.15 Å away), and lies 0.8 Å off the site, and one O atom has moved 1.3 Å away from the defect's site.", "The defect's own relaxation in DD-RSH-CAM gained 0.97 eV at +3, 0.55 eV at +2, 0.15 eV at +1, 0.11 eV at 0, 0.05 eV at −1, 0.10 eV at −2, 0.17 eV at −3, 0.10 eV at −4 and 0.12 eV at −5.", "At a charge of 0 the defect can capture an electron from the conduction-band bottom, which frees 5.72 eV. The atoms then move, by 1.3 amu^½ Å in mass-weighted distance, and give 0.87 eV to phonons, so the emission peaks at 4.85 eV. Of that relaxation, 0.37 eV is the correction for the cell's size, mostly for the ions' polarisation beyond it. The motion and its forces are only those within the cell. By the forces that set off that motion, the phonons' mean energy is 97 meV, and so the Huang–Rhys factor is 9.0. That makes the band 0.68 eV wide at half its height in the cold, and 0.70 eV at 300 K. The two states' parabolas cross 6.8 eV up, which is the classical barrier to capture without light. Any error in DD-RSH-CAM's gap passes into these energies. Stiff modes rule the phonons' mean energy, so the Huang–Rhys factor is a lower bound. This isn't the light of a transition within Rh's own d or f shells, which wasn't calculated. This hybrid's light, as it's calculated here, wasn't checked against measurement.", "Where Rh has a partly filled d or f shell, its levels are less sure, since its starting structures and spins come from semilocal functionals, and a hybrid too can misplace such a shell.", "The search can miss holes that are trapped on separate anions, and the hybrid was given a further start for them only where its notes say so, on one choice of atoms. So a state with several holes may lie lower than any here, by some tenths of an eV or more, which would move or add levels on the valence band's side.", "At a charge of +3, some of the holes are in a bond between the host's own O atoms. In DD-RSH-CAM the lowest such bond that we found in the perfect crystal, calculated likewise, has its own level (+2/0) 1.01 eV above the valence-band top. To move two of the defect's holes into one far away would cost 1.27 eV at +3.", "No charge more positive than +3 was calculated, though it may reach one, so a level may be missing, and the formation energy too high."]}, "run_times": ["HSE06 single point, with a search for lower states, in our DFT code, 2 runs (96 atoms): 385 to 528 s each on 8 vCPUs (AMD EPYC, Intel Xeon).", "HSE06 relaxation, with a search for lower states, in our DFT code, 14 runs (96 atoms): 219 to 4,422 s each on 8 vCPUs (AMD EPYC, Intel Xeon).", "HSE06 band edges of the host in our DFT code (12 atoms): 14 s on 16 vCPUs (AMD EPYC).", "HSE06 relaxation of the host's own cell in our DFT code (12 atoms): 37 s on 8 vCPUs (Intel Xeon).", "HSE06 band edges of the host in our DFT code (12 atoms): 145 s on 8 vCPUs (Intel Xeon).", "DD-RSH-CAM single point, with a search for lower states, in our DFT code, 2 runs (96 atoms): 385 to 680 s each on 8 vCPUs (AMD EPYC, Intel Xeon).", "DD-RSH-CAM relaxation, with a search for lower states, in our DFT code, 14 runs (96 atoms): 500 to 17,058 s each on 8 vCPUs (AMD EPYC, Intel Xeon).", "DD-RSH-CAM band edges of the host in our DFT code (12 atoms): 18 s on 16 vCPUs (AMD EPYC).", "DD-RSH-CAM relaxation of the host's own cell in our DFT code (12 atoms): 68 s on 8 vCPUs (AMD EPYC).", "DD-RSH-CAM band edges of the host in our DFT code (12 atoms): 216 s on 8 vCPUs (Intel Xeon).", "HSE06 single point of a reference in our DFT code, 2 runs (1 to 2 atoms): 18 to 41 s each on 8 vCPUs (AMD EPYC).", "r²SCAN single point, with a search for lower states, in our DFT code, 8 runs (96 atoms): 43 to 319 s each on 8 vCPUs (AMD EPYC, Intel Xeon).", "r²SCAN single point of a reference in our DFT code, 2 runs (1 to 2 atoms): 3 to 8 s each on 8 vCPUs (AMD EPYC).", "G₀W₀ of the host in our DFT code (12 atoms): 8 s on 16 vCPUs (AMD EPYC).", "G₀W₀ of a doped supercell in our DFT code (96 atoms): 101 s on 16 vCPUs (Intel Xeon)."]}